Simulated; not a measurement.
{"formula": "Rb5GeP3", "space_group": "Pnma", "property": "surface energy and band edges", "of": {"face": "(1 0 0)", "termination": "Rb, with Rb at 1.66 Å beneath it as cut"}, "method": {"name": "r²SCAN+rVV10 on a slab, with HSE06 for the band edges that are marked so", "program": "dft", "known_error": "In our tests on ten faces, ionisation energies were on average 0.4 eV off in HSE06 and 0.8 in r²SCAN, and up to 1.1 and 1.7 too low (MgO), and seven faces' affinities 0.3 and 0.4 eV off on average, and up to 0.9 and 1.2; the surface energy is untested."}, "notes": ["The band edges are the crystal's own, and leave out the face's states in the gap.", "The cut isn't flat, but goes round some atoms.", "The cut breaks 16.7 Rb–P (3.47 to 3.82 Å) bonds per nm², besides 16.7 Rb–Rb (3.45 to 4.45 Å) contacts, for the two new faces together.", "The slab is bare and stoichiometric. A learned potential (PET-OMat) chose its cut and starting positions, from which r²SCAN+rVV10 relaxed it, with its middle held. A reconstruction may have been missed."], "caution": "Some of these results are doubtful; see the notes after them.", "structure": {"cell": {"a": 13.851, "b": 5.534, "c": 15.164}, "sites": [["Rb", "4c", 0.0539, 0.25, 0.1529], ["Rb", "4c", 0.066, 0.25, 0.4459], ["Rb", "4c", 0.1167, 0.25, 0.6828], ["Rb", "4c", 0.2807, 0.25, 0.287], ["Rb", "4c", 0.3553, 0.25, 0.5455], ["Ge", "4c", 0.2614, 0.25, 0.9261], ["P", "4c", 0.1, 0.25, 0.9057], ["P", "4c", 0.3135, 0.25, 0.0672], ["P", "4c", 0.3665, 0.25, 0.8107]], "relaxed_in": "r²SCAN+rVV10", "starting_structure": "a measured one from the Crystallography Open Database", "slab": {"atoms": 72, "thickness_A": 27.7, "surface_cell": {"a": 5.53, "b": 15.16, "gamma": 90.0}}}, "values": {"surface_energy_J_per_m2": 0.35, "ionisation_energy_eV": 1.61, "electron_affinity_eV": 0.63, "ionisation_energy_hse06_eV": 1.8, "electron_affinity_hse06_eV": 0.34, "gap_at_face_eV": 0.54, "empty_surface_states_below_conduction_bottom_eV": 0.44, "tensile_surface_stress_averaged_over_directions_N_per_m": 0.2, "outer_atoms_move_out_from_slab_middle_A": {"Rb": -0.28}}, "ground_state": {"method": "r²SCAN+rVV10", "program": "dft", "energy_above_hull_meV_per_atom": 0, "magnetic_order": "none"}, "notes_on_the_results": {"notes": ["The ionisation energy lies outside the usual range, so it may be wrong.", "The lowest of the face's empty states lies only 1.07 eV under the vacuum level, and so may reach well outside the face.", "Another cut of this face gives 0.31 J/m².", "The remaining notes are on the crystal's structure and ground state.", "At its size, the gap in r²SCAN+rVV10 is typically 20 to 40% too narrow, by our tests, and can be under half the real one."]}, "run_times": {"this_property": ["The learned potential PET-OMat, first guess at the structure, which DFT may not use (36 atoms): 15 s on 4 vCPUs (AMD EPYC).", "The learned potential PET-OMat, screening and relaxations of candidate slabs, 4 runs: from 94 s (at most 128 atoms, 1 face) to 11 min (at most 128 atoms, 12 faces) on 16 vCPUs (AMD EPYC), summing to 22 min.", "r²SCAN+rVV10 relaxation in a fixed cell, 8 runs (cell with vacuum): from 30 s (36 atoms, 6 k-points, 7 steps) to 2.3 min (108 atoms, 8 k-points, 5 steps) on 16 vCPUs, summing to 9.9 min.", "r²SCAN+rVV10 single point, 15 runs: from 12 s (36 atoms, 6 k-points, cell with vacuum) to 1.9 min (72 atoms, 18 k-points, cell with vacuum) on 16 vCPUs, summing to 11 min.", "r²SCAN+rVV10 single point (36 atoms, 3 k-points, cell with vacuum): 32 s on 4 vCPUs (Intel Xeon).", "r²SCAN+rVV10 single point with band energies, 5 runs: from 16 s (36 atoms, 12 k-points, bands at 1 k-point) to 2.9 min (108 atoms, 12 k-points, bands at 13 k-points, cell with vacuum) on 16 vCPUs, summing to 8.3 min.", "r²SCAN+rVV10 single point with band energies (36 atoms, 6 k-points, bands at 1 k-point): 41 s on 4 vCPUs (Intel Xeon).", "HSE06 single point with band energies (36 atoms, 4 k-points, bands at 2 k-points): 46 s on 32 vCPUs (Intel Xeon).", "HSE06 single point, 4 runs (cell with vacuum): from 43 s (36 atoms, 3 k-points) to 2.4 min (72 atoms, 3 k-points) on 16 vCPUs, summing to 6.7 min.", "Together these used 16 vCPU-hours.", "These runs were for 4 cuts of its faces together."]}}